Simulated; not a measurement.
{"formula": "Sr2SiO4", "space_group": "Fddd", "property": "surface energy and band edges", "of": {"face": "(0 1 1)", "termination": "Sr, with O at 0.16 Å beneath it as cut"}, "method": {"name": "r²SCAN on a slab, with HSE06 for the band edges that are marked so", "program": "dft", "known_error": "In our tests on ten faces, ionisation energies were on average 0.4 eV off in HSE06 and 0.8 in r²SCAN, and up to 1.1 and 1.7 too low (MgO), and seven faces' affinities 0.3 and 0.4 eV off on average, and up to 0.9 and 1.2; the surface energy is untested."}, "notes": ["The band edges are the crystal's own, and leave out the face's states in the gap.", "The cut breaks 22.7 Sr–O (2.48 to 2.55 Å) bonds per nm², for the two new faces together.", "The slab is bare and stoichiometric. A learned potential (PET-OMat) chose its cut and starting positions, from which r²SCAN relaxed it, with its middle held. A reconstruction may have been missed.", "The remaining notes are on the crystal's structure and ground state.", "The gap in r²SCAN is typically 20 to 30% too narrow, by our tests."], "caution": "Some of these results are doubtful; see the notes after them.", "values": {"surface_energy_J_per_m2": 0.91, "ionisation_energy_eV": 5.68, "electron_affinity_eV": 1.03, "ionisation_energy_hse06_eV": 6.47, "electron_affinity_hse06_eV": 0.8, "gap_at_face_eV": 3.93, "filled_surface_states_above_valence_top_eV": 0.46, "empty_surface_states_below_conduction_bottom_eV": 0.27, "tensile_surface_stress_averaged_over_directions_N_per_m": 0.1, "outer_atoms_move_out_from_slab_middle_A": {"Sr": -0.29}}, "structure": {"origin_choice": 2, "cell": {"a": 6.404, "b": 10.188, "c": 12.957}, "sites": [["Sr", "16f", 0.125, 0.4396, 0.125], ["Si", "8a", 0.125, 0.125, 0.125], ["O", "32h", 0.026, 0.2762, 0.4422]], "relaxed_in": "r²SCAN", "starting_structure": "a calculated one from the Open Quantum Materials Database", "slab": {"atoms": 70, "thickness_A": 20.0, "surface_cell": {"a": 6.4, "b": 8.24, "gamma": 90.0}}}, "ground_state": {"method": "r²SCAN", "program": "dft", "energy_above_hull_meV_per_atom": 53, "magnetic_order": "none"}, "notes_on_the_results": {"notes": ["Relaxing moves O atoms by up to 1.7 Å, so the values are of a face that has rearranged, and may no longer end as it was cut.", "The lowest of the face's empty states lies only 1.29 eV under the vacuum level, and so may reach well outside the face.", "The remaining notes are on the crystal's structure and ground state.", "The crystal lies 53 meV per atom above another structure of this formula, one from the Materials Project in space group P2_1/c."]}, "run_times": {"this_property": ["The learned potential PET-OMat, first guess at the structure, which DFT may not use (14 atoms): 11 s on 4 vCPUs (AMD EPYC).", "The learned potential PET-OMat, screening and relaxations of candidate slabs, 3 runs (at most 128 atoms): from 61 s (1 face) to 14 min (14 faces) on 16 vCPUs (AMD EPYC), summing to 16 min.", "r²SCAN relaxation in a fixed cell, 6 runs (cell with vacuum): from 8 s (28 atoms, 9 k-points, 4 steps) to 32 s (56 atoms, 9 k-points, 5 steps) on 16 vCPUs (AMD EPYC), summing to 2.0 min.", "r²SCAN single point, 5 runs (cell with vacuum): from 16 s (42 atoms, 16 k-points) to 25 s (70 atoms, 12 k-points) on 16 vCPUs (AMD EPYC), summing to 97 s.", "r²SCAN single point, 7 runs: from 9 s (14 atoms, 4×4×4 k-mesh) to 34 s (42 atoms, 4 k-points, cell with vacuum) on 4 vCPUs (AMD EPYC), summing to 2.2 min.", "r²SCAN single point with band energies, 3 runs (cell with vacuum): from 29 s (42 atoms, 16 k-points, bands at 20 k-points) to 54 s (70 atoms, 12 k-points, bands at 16 k-points) on 16 vCPUs (AMD EPYC), summing to 2.0 min.", "r²SCAN single point with band energies, 2 runs (14 atoms, bands at 1 k-point): 6 s (3×3×3 k-mesh) and 6 s (32 k-points) on 4 vCPUs (AMD EPYC).", "HSE06 single point with band energies (14 atoms, 3×3×3 k-mesh, bands at 1 k-point): 7 s on 16 vCPUs (AMD EPYC).", "HSE06 single point, 3 runs (4 k-points, cell with vacuum): from 19 s (28 atoms) to 30 s (42 atoms) on 16 vCPUs (AMD EPYC), summing to 75 s.", "Together these used 6.3 vCPU-hours.", "These runs were for 3 cuts of its faces together."]}}